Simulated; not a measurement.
{"formula": "Ti4FeCu", "space_group": "P4/mmm", "property": "electric field gradients and quadrupole couplings", "method": {"name": "r²SCAN", "program": "dft", "known_error": "In our tests on 74 crystals, 83 quadrupole couplings of various elements lay typically 10% from the measured ones, and within 25% four times in five, though small ones can be far off."}, "notes": ["The gradients are for atoms at rest. Vzz is the tensor's principal value of largest size. A coupling is the size of eQVzz/h, for the isotope's tabulated quadrupole moment Q (Stone, IAEA, INDC(NDS)-0833, 2021). A site's number counts its element's sites in the structure's order.", "The remaining notes are on the crystal's structure and ground state.", "r²SCAN puts the magnetic metals Cr, Fe and Co too low in energy beside many of their compounds, so one that has been made can seem unstable, most of all where that element is among its competing phases."], "caution": "Some of these results are doubtful; see the notes after them.", "values": {"sites": {"Ti1": {"Vzz_1e21_V_per_m2": 0.57, "asymmetry": 0.0, "isotope": "49Ti", "quadrupole_coupling_size_MHz": 3.41, "highest_NQR_line_MHz": 0.732}, "Ti2": {"Vzz_1e21_V_per_m2": 0.21, "asymmetry": 0.0, "isotope": "49Ti", "quadrupole_coupling_size_MHz": 1.23, "highest_NQR_line_MHz": 0.263}, "Fe": {"Vzz_1e21_V_per_m2": 0.9, "asymmetry": 0.0}, "Cu": {"Vzz_1e21_V_per_m2": -3.69, "asymmetry": 0.0, "Vzz_axis": "along c", "isotope": "63Cu", "quadrupole_coupling_size_MHz": 19.6, "highest_NQR_line_MHz": 9.82}}}, "structure": {"cell": {"a": 2.941, "c": 10.161}, "sites": [["Ti", "2g", 0, 0, 0.3303], ["Ti", "2h", 0.5, 0.5, 0.1447], ["Fe", "1a", 0, 0, 0], ["Cu", "1d", 0.5, 0.5, 0.5]], "relaxed_in": "r²SCAN", "starting_structure": "a calculated one from the Open Quantum Materials Database"}, "ground_state": {"method": "r²SCAN", "program": "dft", "energy_above_hull_meV_per_atom": 36, "magnetic_order": "none"}, "notes_on_the_results": {"notes": ["By Löwdin's projections, Cu's d orbitals hold 9.68 electrons, and dxy + dx²−y² − (dxz + dyz)/2 − dz² is −0.01, with z along the axis of Vzz. These counts move charge from anions to cations, so they compare only between sites with like neighbours, and to about 0.03 electron. A positive imbalance makes Vzz more positive, but uneven p orbitals, which aren't counted, often outweigh it.", "At Ti1, Ti2 and Fe, a coarser mesh of k-points may change the gradient by up to a quarter, or by 0.04 × 10²¹ V/m² where it is small."]}, "run_times": {"this_property": ["r²SCAN single point with electric field gradients (6 atoms, 4,500 k-points): 17 s on 16 vCPUs (AMD EPYC).", "r²SCAN single point with electric field gradients (6 atoms, 2,048 k-points): 27 s on 4 vCPUs (AMD EPYC).", "r²SCAN single point (6 atoms, 972 k-points): 19 s on 4 vCPUs (AMD EPYC).", "Together these used 7.6 vCPU-minutes."]}}